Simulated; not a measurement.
{"formula": "La7Pd3", "space_group": "P6_3mc", "property": "phonon spectrum", "method": {"name": "harmonic phonons by finite displacements in r²SCAN", "program": "The DFT code for the forces and phonopy 4.13 for the interpolation, with our own scripts for the force constants and sums", "known_error": "In our tests on crystals that r²SCAN makes metals without moments, the entropy at 298 K was typically 2% from the measured one and at worst 13% too low (13 crystals), the highest optical frequency at Γ, without any longitudinal shift, typically 4% and at worst 14% (14), and the zone's boundary wasn't tested."}, "notes": ["The force constants are from frozen waves at 4 distinct wavevectors, on a superlattice that is at least 13 Å across. The softest waves were calculated again with more k-points.", "The electrons are smeared by 0.15 eV, which weakens any anomaly that comes from the Fermi surface.", "The sums over the modes are given whether or not the crystal survives to each temperature, and leave out anharmonicity, thermal expansion and the electrons' part.", "The k-points can move a metal's low modes far: in our tests a denser mesh raised one by half in one metal, and made a large imaginary one real in another.", "An instability that the Fermi surface causes between the calculated wavevectors could be missed, as could a weak one to a uniform strain.", "The Debye temperature is that of a Debye spectrum with the same mean frequency, and can lie far from the usual one, which rests on the sound waves.", "The dispersion's lines are in the reciprocal axes of the conventional cell, and run from Γ up to the wave that doubles the primitive cell. A point with * is interpolated, which is least sure for the lowest branches, and can make a real mode imaginary."], "values": {"has_imaginary_modes": false, "highest_frequency_cm-1": 125, "optical_frequencies_at_gamma_cm-1": [40, 40, 41, 42, 42, 43, 47, 47, 52, 54, 54, 56, 56, 57, 57, 57, 62, 64, 64, 64, 66, 66, 68, 73, 73, 74, 77, 77, 79, 80, 80, 85, 87, 87, 88, 90, 91, 91, 93, 94, 97, 97, 100, 100, 100, 104, 104, 104, 104, 110, 110, 112, 113, 113, 120, 120, 125], "frequencies_at_zone_boundary_cm-1": {"M": [22, 23, 24, 24, 37, 38, 40, 41, 47, 51, 54, 54, 54, 55, 56, 57, 57, 58, 59, 60, 60, 63, 63, 64, 68, 70, 72, 73, 74, 76, 76, 80, 80, 81, 83, 84, 84, 86, 87, 90, 91, 91, 92, 94, 94, 95, 97, 98, 102, 107, 107, 110, 111, 112, 112, 113, 115, 119, 121, 124], "A": [33, 33, 33, 33, 45, 45, 45, 45, 50, 50, 52, 52, 54, 54, 54, 54, 60, 60, 60, 60, 63, 63, 64, 64, 65, 65, 65, 65, 69, 69, 76, 76, 76, 76, 83, 83, 90, 90, 92, 92, 92, 92, 99, 99, 99, 99, 99, 99, 102, 102, 111, 111, 111, 111, 113, 113, 113, 113, 116, 116], "L": [38, 38, 41, 41, 41, 41, 44, 44, 49, 49, 50, 50, 51, 51, 54, 54, 57, 57, 57, 57, 63, 63, 64, 64, 68, 68, 68, 68, 75, 75, 78, 78, 78, 78, 82, 82, 85, 85, 88, 88, 89, 89, 93, 93, 97, 97, 100, 100, 101, 101, 110, 110, 112, 112, 112, 112, 117, 117, 119, 119]}, "dispersion_cm-1": {"(ζ, 0, 0)": {"ζ = 0": [0, 0, 0, 40, 40, 41, 42, 42, 43, 47, 47, 52, 54, 54, 56, 56, 57, 57, 57, 62, 64, 64, 64, 66, 66, 68, 73, 73, 75, 77, 77, 79, 81, 81, 85, 87, 87, 88, 90, 91, 91, 93, 94, 97, 97, 100, 100, 100, 104, 104, 104, 104, 110, 110, 112, 113, 113, 120, 120, 125], "ζ = 1/4*": [11, 12, 26, 33, 36, 39, 41, 43, 43, 48, 50, 51, 53, 54, 55, 57, 57, 59, 59, 61, 62, 63, 64, 65, 68, 71, 73, 74, 74, 75, 76, 80, 80, 81, 83, 85, 87, 87, 89, 90, 90, 92, 93, 94, 97, 97, 98, 99, 102, 103, 108, 108, 110, 110, 112, 113, 114, 119, 121, 125], "ζ = 1/2": [22, 23, 24, 24, 37, 38, 40, 41, 47, 51, 54, 54, 54, 55, 56, 57, 57, 58, 59, 60, 60, 63, 63, 64, 68, 70, 72, 73, 74, 76, 76, 80, 80, 81, 83, 84, 84, 86, 87, 90, 91, 91, 92, 94, 94, 95, 97, 98, 102, 107, 107, 110, 111, 112, 112, 113, 115, 119, 121, 124]}, "(ζ, ζ, 0)": {"ζ = 0": [0, 0, 0, 40, 40, 41, 42, 42, 43, 47, 47, 52, 54, 54, 56, 56, 57, 57, 57, 62, 64, 64, 64, 66, 66, 68, 73, 73, 75, 77, 77, 79, 81, 81, 85, 87, 87, 88, 90, 91, 91, 93, 94, 97, 97, 100, 100, 100, 104, 104, 104, 104, 110, 110, 112, 113, 113, 120, 120, 125], "ζ = 1/3*": [24, 26, 26, 28, 31, 31, 39, 45, 45, 52, 52, 54, 54, 56, 56, 58, 58, 58, 62, 62, 62, 64, 65, 65, 68, 68, 68, 70, 70, 75, 77, 77, 77, 83, 83, 83, 84, 90, 90, 90, 90, 92, 92, 94, 94, 96, 96, 98, 99, 108, 108, 110, 110, 110, 114, 114, 114, 118, 123, 123], "ζ = 1/2": [22, 23, 24, 24, 37, 38, 40, 41, 47, 51, 54, 54, 54, 55, 56, 57, 57, 58, 59, 60, 60, 63, 63, 64, 68, 70, 72, 73, 74, 76, 76, 80, 80, 81, 83, 84, 84, 86, 87, 90, 91, 91, 92, 94, 94, 95, 97, 98, 102, 107, 107, 110, 111, 112, 112, 113, 115, 119, 121, 124]}, "(0, 0, ζ)": {"ζ = 0": [0, 0, 0, 40, 40, 41, 42, 42, 43, 47, 47, 52, 54, 54, 56, 56, 57, 57, 57, 62, 64, 64, 64, 66, 66, 68, 73, 73, 75, 77, 77, 79, 81, 81, 85, 87, 87, 88, 90, 91, 91, 93, 94, 97, 97, 100, 100, 100, 104, 104, 104, 104, 110, 110, 112, 113, 113, 120, 120, 125], "ζ = 1/4*": [16, 16, 34, 42, 42, 43, 43, 46, 47, 47, 51, 52, 52, 52, 53, 54, 54, 58, 58, 63, 63, 63, 64, 64, 66, 67, 68, 70, 70, 75, 75, 79, 81, 81, 81, 86, 89, 90, 90, 91, 91, 94, 94, 95, 96, 99, 99, 101, 101, 104, 110, 110, 110, 110, 113, 113, 114, 116, 116, 121], "ζ = 1/2": [33, 33, 33, 33, 45, 45, 45, 45, 50, 50, 52, 52, 54, 54, 54, 54, 60, 60, 60, 60, 63, 63, 64, 64, 65, 65, 65, 65, 69, 69, 76, 76, 76, 76, 83, 83, 90, 90, 92, 92, 92, 92, 99, 99, 99, 99, 99, 99, 102, 102, 111, 111, 111, 111, 113, 113, 113, 113, 116, 116]}}, "density_of_states": {"bin_width_cm-1": 10, "percent_of_modes": [0, 1, 2, 5, 9, 15, 12, 10, 12, 14, 6, 13, 1]}, "mean_frequency_cm-1": 76, "mean_frequency_by_element_cm-1": {"La": 74, "Pd": 79}, "debye_temperature_of_the_mean_frequency_K": 145, "widest_gap_cm-1": 0, "zero_point_energy_meV_per_atom": 14.1, "vibrational_free_energy_meV_per_atom": {"50 K": 12, "100 K": 2, "200 K": -34, "298 K": -83, "600 K": -275, "1000 K": -591}, "vibrational_entropy_J_per_K_mol_atoms": {"50 K": 12.0, "100 K": 25.9, "200 K": 42.2, "298 K": 52.0, "600 K": 69.3, "1000 K": 82.0}, "isochoric_heat_capacity_J_per_K_mol_atoms": {"50 K": 16.9, "100 K": 22.4, "200 K": 24.3, "298 K": 24.6, "600 K": 24.9, "1000 K": 24.9}, "isochoric_specific_heat_at_298_K_J_per_g_K": 0.191, "mean_on_site_force_constant_N_per_m": {"La": 51, "Pd": 44}, "rms_displacement_along_one_axis_at_298_K_Å": {"La": 0.134, "Pd": 0.139}, "rms_displacement_along_one_axis_at_0_K_Å": {"La": 0.044, "Pd": 0.048}, "rms_displacement_by_axis_at_298_K_Å": {"La": {"c": 0.132, "perpendicular to c": 0.135}, "Pd": {"c": 0.152, "perpendicular to c": 0.132}}}, "measured": ["Measured: Debye temperature 159 K (hexagonal Th7Fe3-type, calorimetric, heat capacity)."], "structure": {"cell": {"a": 10.355, "c": 6.633}, "sites": [["La", "2b", "1/3", "2/3", 0], ["La", "6c", 0.1253, 0.8747, 0.215], ["La", "6c", 0.4634, 0.5366, 0.5159], ["Pd", "6c", 0.1883, 0.8117, 0.7599]], "relaxed_in": "r²SCAN", "starting_structure": "a calculated one from the Materials Project"}, "ground_state": {"method": "r²SCAN", "program": "dft", "energy_above_hull_meV_per_atom": 0, "magnetic_order": "none"}, "notes_on_the_results": {"notes": ["The zone's boundary is listed only where a wave doubles the cell. The softest mode there has 79% of its kinetic energy on La and 21% on Pd, and moves the atoms mostly perpendicular to c. La moves furthest.", "The spectrum has no gap wider than 6 cm⁻¹."]}, "run_times": {"this_property": ["r²SCAN single point, 57 runs: from 75 s (20 atoms, 576 k-points) to 19 min (40 atoms, 144 k-points) on 16 vCPUs, summing to 9.0 h.", "r²SCAN single point, 17 runs (40 atoms, 288 k-points): 13 to 24 min each on 32 vCPUs (Intel Xeon), summing to 4.7 h.", "phonopy, phonon spectrum and thermal properties from given force constants (20 atoms): 2 s on 4 vCPUs (AMD EPYC).", "phonopy, phonon density of states from given force constants (20 atoms): 2 s on 4 vCPUs (AMD EPYC).", "phonopy, phonon dispersion from given force constants (20 atoms): 2 s on 4 vCPUs (AMD EPYC).", "Together these used 293 vCPU-hours."]}}